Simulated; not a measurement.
{"formula": "NbO(AsO4)", "space_group": "P4/n", "property": "point defect", "of": {"defect": "F on O's site", "site": ["O", "2c", 0.25, 0.25, 0.7257]}, "method": {"name": "r²SCAN supercell at one k-point, searched from several starting structures in PBEsol, relaxed in VASP, given its energies by single points in our DFT code, corrected for its size, and set against HSE06's band edges", "program": "VASP 6.6.1 for the supercells' structures, with our DFT code for their energies, our DFT code for the band edges and the permittivity, and pydefect 0.10.1 for the correction", "known_error": "Twenty donors' levels were 0.15 eV from measured ones on average, but the seven deeper than 0.1 eV were 0.4 off and the worst 1.4; formation energies were 0.5 eV off for Schottky and Frenkel pairs, nearly all in halides, and a like calculation of neutral oxygen vacancies was 0.8 eV off. All those tests but the oxygen vacancies' had VASP's energies for the supercells, and not our DFT code's. The cells weren't relaxed again in our DFT code, which would usually change the energies only slightly. A capture's relaxation and emission peak are more sensitive to that."}, "notes": ["Only the nearest neighbours are listed, so longer bonds may be left out. In such a compound of Nb, HSE06's gap may be too wide as well as too narrow, and the levels' depths err with it. The edges' error also passes into the formation energies of charged states, and of those with a shallow or localised carrier.", "The remaining notes are on the crystal's structure and ground state.", "In a wide-gap oxide of Ti, V, Nb, Ta, Mo or W, the gap in r²SCAN is typically 0 to 15% below the measured edge of absorption, by our tests."], "caution": "Some of these results are doubtful; see the notes after them.", "values": {"host_band_gap_eV": 4.83, "stable_charges": [1, 0], "further_charges_may_be_stable": true, "transition_levels": [{"charges": "+1/0", "above_valence_band_eV": 4.1, "below_conduction_band_eV": 0.74, "kind": "electron localised at the defect"}], "formation_energy_with_fermi_level_at_valence_band_top_eV": {"+1": -2.96, "0": 1.14}, "formation_energy_with_fermi_level_in_mid_gap_eV": -0.54, "growth_for_these_energies": {"favours_the_defect": "most", "chemical_potentials_from_elements_at_0_K_eV": {"F": -2.54, "O": -1.15}, "in_equilibrium_with": ["solid AsOF from Alexandria", "solid NbO₂F from our own calculations"]}, "unpaired_electrons": {"+1": 0, "0": 1}, "capture_of_a_carrier": {"charge_before": 0, "captures": "hole", "zero_phonon_line_eV": 4.1, "relaxation_energy_eV": 0.69, "mean_phonon_energy_meV": 93, "huang_rhys_factor": 7.4, "classical_barrier_to_nonradiative_capture_eV": 4.2, "emission_peak_if_radiative_eV": 3.41, "emission_width_at_300_K_eV": 0.61}}, "structure": {"origin_choice": 2, "cell": {"a": 6.569, "c": 4.083}, "sites": [["Nb", "2c", 0.25, 0.25, 0.2932], ["As", "2a", 0.25, 0.75, 0], ["O", "2c", 0.25, 0.25, 0.7257], ["O", "8g", 0.0464, 0.6974, 0.7675]], "relaxed_in": "r²SCAN", "starting_structure": "a calculated one, made by putting other elements into a structure from the Materials Project or the Crystallography Open Database and relaxing it with the learned potential PET-OMat"}, "ground_state": {"method": "r²SCAN", "program": "our DFT code", "energy_above_hull_meV_per_atom": 0, "magnetic_order": "none"}, "notes_on_the_results": {"notes": ["Charges from +1 to −1 were calculated, in a supercell of 84 atoms whose images lie 10.1 Å apart. There, at one mean-value k-point, away from Γ, VASP relaxed eight defect structures with PBEsol, and then, with r²SCAN, the best at each charge that the defect held. A relaxation stops, often at its first step in the second functional, once it is predicted to gain under 4 meV more in the first or 8 meV in the second, and that gain is counted. One that runs out of steps may have up to 50 meV left. The size correction (after Kumagai and Oba) uses a static permittivity of 7.8 to 16.2 by axis. Of two sites it is on the one that is lowest at a charge of +1, by 1.04 eV in PBEsol. Its other charges were started only there, and on another site its levels may differ.", "Aligned by the mean electrostatic potential, HSE06's valence-band top lies 0.76 eV below r²SCAN's, and its conduction-band bottom 0.46 eV above r²SCAN's, whose gap is 3.61 eV with the supercell's settings. Unless it is said below, a deep level stays put while those edges move, so its depth changes by that edge's shift.", "The formation energies and levels are from single points in our DFT code with r²SCAN, at the same k-point, on the structures that VASP relaxed: the perfect cell's and the defect's at a charge of +1, and also as the trapped electron distorts it. The elements' energies are our DFT code's too, as the chemical potentials are. The structures, the spins, the orbitals that decide which states count and the relaxation that follows a capture are VASP's. So are r²SCAN's own gap and band edges above, and the energy by which the perfect crystal traps a carrier, which therefore compares only roughly with the energies here.", "At the level (+1/0) the electron is localised on a single Nb (one with 1 F and 5 O neighbours). Its energy is taken from the orbital that it fills, in the distorted cell with that orbital empty, since r²SCAN would spread it out, and moves with the conduction-band bottom from r²SCAN to HSE06. It isn't known whether the defect can turn negative, since no starting structure put a second electron into the first one's distortion.", "At a charge of +1, it has 2 Nb at 2.01 to 2.43 Å, where O had 2 Nb at 1.77 to 2.32 Å. At a charge of 0 the defect has the localised electron. 69% of its orbital is on one Nb, with 12% on another Nb nearby. The first Nb's 5 bonds to O, of 1.98 Å, lengthen by between 0.01 and 0.07 Å, and its bond to F, of 2.01 Å, lengthens by 0.07 Å.", "At a charge of 0 the defect can capture a hole from the valence-band top, which frees 4.10 eV. The atoms then move, by 1.4 amu^½ Å in mass-weighted distance, and give 0.69 eV to phonons, so the emission peaks at 3.41 eV. Of that relaxation, 0.28 eV is the correction for the cell's size, mostly for the ions' polarisation beyond it. The motion and its forces are only those within the cell. By the forces that set off that motion, the phonons' mean energy is 93 meV, and so the Huang–Rhys factor is 7.4. That makes the band 0.60 eV wide at half its height in the cold, and 0.61 eV at 300 K. The two states' parabolas cross 4.2 eV up, which is the classical barrier to capture without light. Any error in HSE06's gap passes into these energies. Stiff modes rule the phonons' mean energy, so the Huang–Rhys factor is a lower bound. The hole is taken from its band's edge, though by this method it first traps itself in this crystal, by 0.60 eV, which would lower the zero-phonon line by as much. In our tests in GaN, this method's emission peaks were 0.15 to 0.9 eV too low.", "At a charge of −1 the extra electrons spread widely from each of the search's usual starting structures that settled in PBEsol, whose conduction band lies too low. So two distorted starting structures were relaxed again at a k-point where that band lies 0.42 eV higher. None gave a settled structure with those electrons localised in the gap. A DX centre isn't ruled out.", "By this method an electron also traps itself in the perfect crystal, by 0.21 eV, so no more than the rest of its depth binds it to the defect.", "F₂ and O₂ are taken as no richer than at 1000 K and 1 bar, and all else is at 0 K. With the Fermi level less than 2.96 eV above the valence-band top its energy is below zero, so it would form until it had pushed the Fermi level back."]}, "run_times": {"this_property": ["Our DFT code, r²SCAN single point, 4 runs: from 6 s (14 atoms, 48 k-points) to 71 s (84 atoms, 1 k-point, charged cell) on 4 vCPUs, summing to 3.2 min.", "Our DFT code, HSE06 single point with band energies (14 atoms, 45 k-points, bands at 2 k-points): 24 s on 16 vCPUs (Intel Xeon).", "Our DFT code, r²SCAN single point with band energies (14 atoms, 128 k-points, bands at 4 k-points): 11 s on 4 vCPUs (Intel Xeon).", "Our DFT code, r²SCAN DFPT Γ-point phonons, permittivity and Born charges with their ground state (14 atoms, 48 k-points, further k-points of its own for the field's response): 87 s on 4 vCPUs (AMD EPYC).", "pydefect, finite-size charge corrections, 14 runs: 2 to 4 s each on 4 vCPUs, summing to 39 s.", "Our DFT code, r²SCAN single point with band energies (14 atoms, 128 k-points, bands at 16 k-points): 25 s on 4 vCPUs (Intel Xeon).", "Its runs, timed or not, include those on the perfect crystal, and any on an element, but not those behind its hull of competing phases."]}}